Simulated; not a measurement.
{"fragment": "CH3CH2CH2", "formula": "C3H7", "face": "Rh(100)", "about": "Part of a network of reactions for the thermal atomic layer deposition of Rh on itself. The slab was cut from the crystal at rev-vdW-DF2's lattice (a = 3.811 Å), and is 7.6 Å thick, with its lowest 60% of atoms held. In rev-vdW-DF2 its surface energy is 14% above that of the lowest face that was tried, (111). In rev-vdW-DF2's tests of this slab with Cl, CO and an adatom, a finer k-mesh than the energies' moved an energy of adsorption by up to 0.01 eV (0.6%), a wider cell (where the site was the same) by 0.007 eV (0.4%), and more held layers by 0.02 eV (1.1%), where the percentages are of those energies' mean size.", "method": "Plane-wave PAW DFT. rev-vdW-DF2 made the structures and vibrations, from starts that learned potentials proposed, and r²SCAN+rVV10, optB88-vdW and RPBE are single points on those structures. optB88-vdW is close kin to rev-vdW-DF2, so their agreement shows little, and RPBE has no dispersion, so it binds large fragments too weakly. A star marks what is adsorbed. Each fragment is alone in its cell on a clean face, where a film that grows is crowded and rough. Energies are electronic, with no zero-point energy unless they say so. The slab is Rh80, with its lowest 48 atoms held, in a cell of 1.16 nm² by 25 Å, with a dipole correction. Its k-mesh is 2×2 shifted for structures and 3×3 for energies, which are extrapolated from a Gaussian smearing of 0.2 eV. Each energy had a search for lower electronic states. rev-vdW-DF2's also tested for a magnet, and the other methods have spin only where it found one. Free molecules and solids were relaxed in rev-vdW-DF2 too, in cells and meshes of their own, and each method has one cutoff for them and the slab. Atoms count as bonded within 1.22 times the sum of their covalent radii plus 0.1 Å, and hollows of different stacking aren't told apart. Wavenumbers are with the slab held still, so by the reduced mass the stretch of a bond to one of its atoms is too low, by up to about half where that atom is much the lighter.", "search": "The learned potential PET-MAD relaxed 112 starts, which were made by docking it at random sites. It then tried 64 changes to the lowest. Another learned potential relaxed 144 more starts. DFT relaxed 5 of the proposed structures.", "known_errors": ["Against 9 binding energies of H, O and small molecules on Ru, Rh and Ir, derived from measurements, the mean absolute error was 0.33 eV (29% of the mean size) in rev-vdW-DF2, 0.49 (43%) in r²SCAN+rVV10, 0.33 (29%) in optB88-vdW and 0.29 (25%) in RPBE. In rev-vdW-DF2, all of them were too strong. RPBE's error is mostly that of NH₃ and two alkanes, which it binds too weakly or not at all. In rev-vdW-DF2, 7 differences between them of over 0.2 eV (0.61 on average) were 25% off, and 100% had the right sign. So rev-vdW-DF2 missed our pass mark (0.2 eV and 25%, with differences under 50% off and 85% right in sign). Trends between faces are barely tested. No measured case had a halogen, a precursor or a large ligand, or was on Mo or a compound.", "A random 75 early fragments were searched again, about three times as hard and from another seed. In rev-vdW-DF2 that found a state over 0.1 eV lower (3% of a mean formation energy) in 6 of them, by at most 0.8 eV. The larger ones among them had had about 50 to 65 starts on PET-MAD, where later ones have 112."], "first_starts_that_became_something_else_on_PET-MAD": {"CH3CHCH2* + H*": 2}, "formation_energy_eV": {"reaction": "3 CH4(g) → CH3CH2CH2* + 2.5 H2(g)", "rev-vdW-DF2": 1.37, "r²SCAN+rVV10": 1.38, "optB88-vdW": 1.37, "RPBE": 2.51, "range": "1.14 eV, 69% of their mean size (0.01 eV without RPBE)", "signs": "agree"}, "in_rev-vdW-DF2": {"bonded": "C to 2 Rh; H to 1 Rh", "bonds_to_the_slab_Å": {"C1–Rh(s)": [2.09, 2.46], "H2–Rh(s)": [1.89]}, "own_bonds_Å": {"C1–H2": 1.16, "C1–C4": 1.52, "C4–C7": 1.53}, "bader_charge_e": -0.11, "bader_charges_e": {"C1": -0.18, "C4": 0.05, "C7": 0.03}, "work_function_eV": {"clean": 5.37, "with_it": 4.85}, "d_band_centre_of_the_bonded_atoms_when_clean_eV": -1.69, "largest_move_of_a_slab_atom_Å": 0.07, "wavenumbers_cm-1": "30 55 98 156 177 242 286 508 566 742 873 921 1004 1028 1112 1179 1247 1274 1330 1352 1370 1438 1441 2276 2514 2935 2936 2965 3001 3015", "poses_and_their_eV_above_it_on_the_structures_mesh": [["C to 2 Rh; H to 1 Rh", 0.0], ["C to 1 Rh", 0.02]], "structure_Å": "C1 0.00 0.00 1.87; H2 0.08 -1.16 1.89; H3 0.92 0.30 2.39; C4 -1.26 0.37 2.64; H5 -2.16 0.36 1.96; H6 -1.16 1.41 3.00; C7 -1.57 -0.58 3.80; H8 -0.74 -0.61 4.52; H9 -2.48 -0.26 4.33; H10 -1.74 -1.60 3.42; Rh(s) 0.12 -1.68 0.07; Rh(s) 0.13 1.02 0.05"}, "run_times": ["a search for a fragment's poses with the learned potential PET-MAD (90 atoms): 673 s on 16 vCPUs (Intel Xeon).", "relaxations with a learned potential, and not DFT (90 atoms): 24 s on one shared H100.", "rev-vdW-DF2 relaxation of a slab, 6 runs (80 to 90 atoms): 67 to 441 s each on 16 vCPUs (AMD EPYC, Intel Xeon).", "rev-vdW-DF2 single point on a slab, with a search for lower electronic states, 4 runs (80 to 90 atoms): 36 to 509 s each on 16 vCPUs (AMD EPYC).", "r²SCAN+rVV10 single point on a slab, with a search for lower electronic states, 2 runs (80 to 90 atoms): 157 to 510 s each on 16 vCPUs (AMD EPYC, Intel Xeon).", "optB88-vdW single point on a slab, with a search for lower electronic states, 2 runs (80 to 90 atoms): 80 to 129 s each on 16 vCPUs (AMD EPYC, Intel Xeon).", "RPBE single point on a slab, with a search for lower electronic states, 2 runs (80 to 90 atoms): 84 to 153 s each on 16 vCPUs (Intel Xeon).", "rev-vdW-DF2 force constants of an adsorbate by finite differences in the DFT code, 2 runs (90 atoms): 642 to 704 s each on 16 vCPUs (AMD EPYC)."]}